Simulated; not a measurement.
{"formula": "C4H14Br4N2Pb", "space_group": "P-1", "property": "Bader charges", "method": {"name": "r²SCAN+rVV10, with Bader's analysis of the density", "program": "our DFT code", "known_error": "In our tests on over 100 crystals, our DFT code's and VASP's mean charges of an element differed by 0.01 e in the median, and by about 0.3 e at most, in perchlorates, where our DFT code's match a calculation with all the electrons."}, "notes": ["Sites are numbered by element in the order of the structure's list, and are given only where an element's atoms differ by 0.05 e or more.", "A Bader charge is not an oxidation state: in a salt it's usually smaller, and in an alloy it also counts how the atoms share the space.", "Our own script averages the atoms' charges, and gives any maximum of the density on a bond between two like atoms of a non-metal or metalloid to those atoms.", "The values leave out spin–orbit coupling.", "The remaining notes are on the crystal's structure and ground state.", "Without spin–orbit coupling, the gap in r²SCAN+rVV10 of a halide of Tl or Pb is typically about 10% too narrow.", "With spin–orbit coupling a gap in r²SCAN+rVV10 is usually too narrow, so it needn't be nearer the real one than the gap without."], "values": {"mean_charges_e": {"N": -1.13, "H": 0.23, "Pb": 1.19, "C": 0.14, "Br": -0.68}, "charges_of_unlike_sites_e": {"H1": 0.47, "H2": 0.47, "H3": 0.47, "H4": 0.02, "H5": 0.03, "H6": 0.47, "H7": 0.08, "H8": 0.47, "H9": 0.06, "H10": 0.07, "H11": 0.47, "H12": 0.03, "H13": 0.07, "H14": 0.03, "C1": 0.01, "C2": 0.28, "C3": 0.01, "C4": 0.28}, "mean_basin_volumes_Å3": {"N": 13.2, "H": 4.9, "Pb": 25.0, "C": 8.2, "Br": 41.2}}, "structure": {"cell": {"a": 7.983, "b": 8.365, "c": 10.508, "alpha": 78.48, "beta": 70.29, "gamma": 89.08}, "sites": [["N", "2i", 0.0865, 0.4929, 0.7442], ["N", "2i", 0.3509, 0.9966, 0.2641], ["H", "2i", 0.0285, 0.4693, 0.2754], ["H", "2i", 0.0743, 0.3673, 0.7712], ["H", "2i", 0.0918, 0.5397, 0.8263], ["H", "2i", 0.1325, 0.734, 0.5108], ["H", "2i", 0.2127, 0.8001, 0.6296], ["H", "2i", 0.2217, 0.947, 0.2948], ["H", "2i", 0.2583, 0.4647, 0.551], ["H", "2i", 0.3443, 0.1209, 0.2342], ["H", "2i", 0.3631, 0.5318, 0.6574], ["H", "2i", 0.3624, 0.034, 0.4509], ["H", "2i", 0.4268, 0.9515, 0.1797], ["H", "2i", 0.4495, 0.7097, 0.3589], ["H", "2i", 0.4291, -0.0092, 0.6744], ["H", "2i", 0.4734, 0.2394, 0.5163], ["Pb", "1a", 0, 0, 0], ["Pb", "1e", 0.5, 0.5, 0], ["C", "2i", 0.2419, 0.7231, 0.5525], ["C", "2i", 0.2495, 0.5471, 0.6211], ["C", "2i", 0.4202, 0.7817, 0.4395], ["C", "2i", 0.4324, 0.9623, 0.3748], ["Br", "2i", 0.0635, 0.1137, 0.6966], ["Br", "2i", 0.2138, 0.7077, 0.9406], ["Br", "2i", 0.2925, 0.3885, 0.3002], ["Br", "2i", 0.3343, 0.206, 0.9478]], "relaxed_in": "r²SCAN+rVV10", "starting_structure": "a measured one from the Crystallography Open Database"}, "ground_state": {"method": "r²SCAN+rVV10", "program": "our DFT code", "energy_above_hull_meV_per_atom": 49, "magnetic_order": "none"}, "run_times": {"this_property": ["Our DFT code, r²SCAN+rVV10 single point with Bader charges (50 atoms, 72 k-points): 28 s on 16 vCPUs (AMD EPYC)."]}}